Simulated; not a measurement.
{"formula": "CaZnBr4", "space_group": "Cmcm", "property": "electric field gradients and quadrupole couplings", "method": {"name": "r²SCAN+rVV10", "program": "dft", "known_error": "In our tests on 74 crystals, 83 quadrupole couplings of various elements lay typically 10% from the measured ones, and within 25% four times in five, though small ones can be far off."}, "notes": ["The gradients are for atoms at rest. Vzz is the tensor's principal value of largest size. A coupling is the size of eQVzz/h, for the isotope's tabulated quadrupole moment Q (Stone, IAEA, INDC(NDS)-0833, 2021). A site's number counts its element's sites in the structure's order.", "The remaining notes are on the crystal's structure and ground state.", "The gap of a halide in r²SCAN+rVV10 is typically 25 to 35% too narrow, by our tests."], "values": {"sites": {"Ca": {"Vzz_1e21_V_per_m2": -1.2, "asymmetry": 0.26, "isotope": "43Ca", "quadrupole_coupling_size_MHz": 1.18, "highest_NQR_line_MHz": 0.251}, "Zn": {"Vzz_1e21_V_per_m2": -5.0, "asymmetry": 0.3, "isotope": "67Zn", "quadrupole_coupling_size_MHz": 14.7, "highest_NQR_line_MHz": 4.35}, "Br1": {"Vzz_1e21_V_per_m2": 27.5, "asymmetry": 0.47, "Vzz_axis": "towards a neighbouring Zn", "isotope": "79Br", "quadrupole_coupling_size_MHz": 206, "highest_NQR_line_MHz": 106}, "Br2": {"Vzz_1e21_V_per_m2": 18.7, "asymmetry": 0.52, "Vzz_axis": "towards a neighbouring Zn", "isotope": "79Br", "quadrupole_coupling_size_MHz": 140, "highest_NQR_line_MHz": 73.0}}}, "structure": {"cell": {"a": 7.749, "b": 10.936, "c": 8.608}, "sites": [["Ca", "4a", 0, 0, 0], ["Zn", "4c", 0, 0.3543, 0.25], ["Br", "8f", 0, 0.2607, 0.0036], ["Br", "8g", 0.2473, 0.5007, 0.25]], "relaxed_in": "r²SCAN+rVV10", "starting_structure": "a calculated one from the Alexandria database"}, "ground_state": {"method": "r²SCAN+rVV10", "program": "dft", "energy_above_hull_meV_per_atom": 33, "magnetic_order": "none"}, "notes_on_the_results": {"notes": ["By Löwdin's projections, Br1's p orbital along the axis of Vzz holds 1.74 electrons, and the two across it 1.92 each on average; Br2's p orbital along the axis of Vzz holds 1.78 electrons, and the two across it 1.88 each on average. These counts move charge from anions to cations, so they compare only between sites with like neighbours, and to about 0.03 electron. In our tests an imbalance of under 0.2 electron followed the gradient poorly."]}, "run_times": {"this_property": ["r²SCAN+rVV10 single point with electric field gradients (12 atoms, 128 k-points): 43 s on 4 vCPUs (Intel Xeon).", "r²SCAN+rVV10 single point (12 atoms, 128 k-points): 35 s on 4 vCPUs (Intel Xeon).", "Together these used 5.2 vCPU-minutes."]}}